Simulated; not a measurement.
{"formula": "Sc2IrCu", "space_group": "Fm-3m", "property": "relaxed structure and formation energy", "method": {"name": "r²SCAN", "program": "dft", "known_error": "On alloys and other crystals with few anions or none in our tests, it missed measured formation enthalpies by 0.05 eV per atom and volumes by 1.5% on average. Its competing phases and elements may have used any of our builds. Put on one zero, their energies agreed within 0.13 meV per atom in nine of ten, but about one magnetic run in fifty ended in another state."}, "notes": ["A learned potential took the relaxation's first steps, and DFT finished it. No distortion of lower symmetry was looked for, except any that an order of spins or orbitals brings, so the crystal may be unstable against one.", "The values with spin–orbit coupling rest on a further run, with no atom moved. All the others leave it out.", "The hull is built from a list of measured and predicted phases of these elements, in the same method. Most of those were relaxed by a learned potential and then loosely by DFT, which in a few left the potential's cell as it was.", "In our tests the cohesive energies of 22 transition metals missed by 0.4 eV per atom on average, and a compound carries its elements' errors in proportion.", "The states at the Fermi level are averaged over about 0.1 eV.", "The formation energy is relative to hcp Sc (ferromagnetic in r²SCAN, unlike the real metal; the moments lower that metal by about 40 meV per Sc atom), fcc Ir and fcc Cu.", "Our list of phases has no other structure of this formula, so none was compared.", "The relaxed crystal is itself among the listed phases, one from the Materials Project."], "values": {"formation_energy_eV_per_atom": -0.741, "energy_above_hull_meV_per_atom": 0, "cohesive_energy_eV_per_atom": 5.51, "band_gap_eV": 0.0, "states_at_fermi_level_per_eV_per_atom": 0.52, "unenhanced_sommerfeld_coefficient_mJ_per_K2_per_mol_of_atoms": 1.23, "density_g_per_cm3": 8.58, "volume_Å3_per_atom": 16.72, "magnetic_order": "none", "formation_energy_with_spin_orbit_eV_per_atom": -0.736, "band_gap_with_spin_orbit_eV": 0.0, "states_at_fermi_level_with_spin_orbit_per_eV_per_atom": 0.47, "dimensions_of_bonding": 3, "is_polar": false, "nearest_neighbours_Å": {"Sc–Cu": 2.79, "Sc–Ir": 2.79}, "neighbours": {"Sc": "4 Cu at 2.79 Å, 4 Ir at 2.79 Å and 6 Sc at 3.22 Å", "Ir": "8 Sc at 2.79 Å and 6 Cu at 3.22 Å", "Cu": "8 Sc at 2.79 Å and 6 Ir at 3.22 Å"}, "lowest_mixture_of_other_formulas": [{"formula": "Sc3IrCu2", "space_group": "P-3m1", "share_of_atoms": 0.667, "formation_energy_eV_per_atom": -0.589, "structure_is_from": "Alexandria"}, {"formula": "Sc6Ir5Cu", "space_group": "Immm", "share_of_atoms": 0.333, "formation_energy_eV_per_atom": -0.995, "structure_is_by_analogy": true}], "energy_above_that_mixture_meV_per_atom": -17}, "structure": {"cell": {"a": 6.443}, "sites": [["Sc", "8c", 0.25, 0.25, 0.25], ["Ir", "4a", 0, 0, 0], ["Cu", "4b", 0.5, 0.5, 0.5]], "relaxed_in": "r²SCAN", "before_relaxation": {"source": "a calculated one from the Materials Project", "space_group": "Fm-3m", "cell": {"a": 6.455}, "sites": [["Sc", "8c", 0.25, 0.25, 0.25], ["Ir", "4a", 0, 0, 0], ["Cu", "4b", 0.5, 0.5, 0.5]]}}, "notes_on_the_results": {"notes": ["No lower state came from starting with parallel spins."]}, "run_times": {"relaxation_and_ground_state": ["The learned potential PET-MAD, first guess at the structure, which DFT may not use (4 atoms): 13 s on 4 vCPUs (Intel Xeon).", "r²SCAN single point, 4 runs (4 atoms): from 6 s (8×8×8 k-mesh, light settings) to 9 s (8×8×8 k-mesh, spin-polarised, light settings) on 4 vCPUs (Intel Xeon), summing to 32 s.", "r²SCAN relaxation, 2 runs (4 atoms): 11 s (8×8×8 k-mesh, 4 steps) and 27 s (15×15×15 k-mesh, 5 steps) on 4 vCPUs (Intel Xeon).", "r²SCAN single point with band energies (4 atoms, 9×9×9 k-mesh, bands at 132 k-points): 11 s on 4 vCPUs (Intel Xeon).", "r²SCAN single point with density of states (4 atoms, 13×13×13 k-mesh): 14 s on 4 vCPUs (Intel Xeon).", "r²SCAN+SOC single point with density of states (4 atoms, 13×13×13 k-mesh): 15 s on 16 vCPUs (Intel Xeon).", "Together these used 11 vCPU-minutes."]}}